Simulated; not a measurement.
{"formula": "Sr4NiAu", "space_group": "C2/c", "property": "electric field gradients and quadrupole couplings", "method": {"name": "r²SCAN", "program": "our DFT code", "known_error": "These runs use's own PAW data, which differ from the ground state's."}, "notes": ["The gradients are for atoms at rest. Vzz is the tensor's principal value of largest size. A coupling is the size of eQVzz/h, for the isotope's tabulated quadrupole moment Q (Stone, IAEA, INDC(NDS)-0833, 2021). A site's number counts its element's sites in the structure's order.", "Spin–orbit coupling is left out, which can move the gradients at and beside Au. In our tests it moved some heavy elements' by next to nothing, and Bi's in Bi₂Se₃ by over half."], "caution": "Some of these results are doubtful; see the notes after them.", "structure": {"cell": {"a": 10.049, "b": 14.624, "c": 7.267, "beta": 127.62}, "sites": [["Sr", "8f", 0.1428, 0.1784, 0.1078], ["Sr", "8f", 0.1891, 0.438, 0.2397], ["Ni", "4e", 0, 0.6316, 0.25], ["Au", "4e", 0, 0.0045, 0.25]], "relaxed_in": "r²SCAN", "starting_structure": "a calculated one from the Alexandria database"}, "values": {"sites": {"Sr1": {"Vzz_1e21_V_per_m2": 1.82, "asymmetry": 0.22, "isotope": "87Sr", "quadrupole_coupling_size_MHz": 13.4, "highest_NQR_line_MHz": 2.23}, "Sr2": {"Vzz_1e21_V_per_m2": 4.38, "asymmetry": 0.72, "isotope": "87Sr", "quadrupole_coupling_size_MHz": 32.3, "highest_NQR_line_MHz": 5.15}, "Ni": {"Vzz_1e21_V_per_m2": -2.43, "asymmetry": 1.0, "isotope": "61Ni", "quadrupole_coupling_size_MHz": 9.51, "highest_NQR_line_MHz": 5.48}, "Au": {"Vzz_1e21_V_per_m2": 8.34, "asymmetry": 0.12, "Vzz_axis": "at 28° to its shortest bond (to Sr)", "isotope": "197Au", "quadrupole_coupling_size_MHz": 110, "highest_NQR_line_MHz": 55.3}}}, "ground_state": {"method": "r²SCAN", "program": "our DFT code", "energy_above_hull_meV_per_atom": 113, "magnetic_order": "none"}, "notes_on_the_results": {"notes": ["At Au, a coarser mesh of k-points changes the gradient by 13%.", "By Löwdin's projections in our DFT code, Au's d orbitals hold 9.70 electrons, and dxy + dx²−y² − (dxz + dyz)/2 − dz² is +0.01, with z along the axis of Vzz. These counts move charge from anions to cations, so they compare only between sites with like neighbours, and to about 0.03 electron. A positive imbalance makes Vzz more positive, but uneven p orbitals, which aren't counted, often outweigh it.", "The gradient at Au is less sure than the known error says. Those of linear gold(I) were 11 to 38% too small, and those of square-planar gold(III) up to 1.9 mm/s off, most of all where the measured one is near zero.", "The gradient at Ni is less sure than the known error says. In our repeats of gradients over 0.3 × 10²¹ V/m² that passed our other checks, our DFT code's and VASP's sizes differed by over a quarter at 17 of 48 sites of Ni, against 4% of the sites of most other elements.", "At Sr1, Sr2 and Ni, a coarser mesh of k-points may change the gradient by up to a quarter, or by 0.04 × 10²¹ V/m² where it is small.", "Where the asymmetry is near 1, Vzz's sign and axis say little."]}, "run_times": {"this_property": ["Our DFT code, r²SCAN single point with electric field gradients (12 atoms, 490 k-points): 1.9 min on 16 vCPUs (Intel Xeon).", "Our DFT code, r²SCAN single point with electric field gradients on a coarser k-mesh as a check (12 atoms, 224 k-points): 56 s on 4 vCPUs (Intel Xeon).", "Our DFT code, r²SCAN single point (12 atoms, 224 k-points): 43 s on 16 vCPUs (Intel Xeon).", "Together these used 45 vCPU-minutes."]}}